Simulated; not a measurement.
{"formula": "BeSO4", "space_group": "I-4", "property": "relaxed structure and ground state", "method": {"name": "r²SCAN+D4", "program": "dft", "in_general": "The crystal is relaxed with density functional theory in a plane-wave PAW code, using r²SCAN+D4, with spin. That is r²SCAN, a meta-GGA functional, with the D4 correction for dispersion forces. DFT starts from a learned potential's guess (PET-MAD or PET-OMat) where that lies near the starting structure, and from the starting structure too where the guess goes far. A few collinear magnetic orders are tried wherever a moment survives, and the relaxation keeps the starting symmetry unless such an order lowers it. All this is at 0 K, for perfectly ordered crystals, without zero-point energy, spin–orbit coupling or a Hubbard U. D4 adds an attraction between pairs of atoms, whose strength goes by their elements, their numbers of neighbours and their estimated charges, and a term for triples. For many elements the pairs' strength can change abruptly with the number of neighbours, which put steps of up to 40 meV per atom in the energies of their measured crystals as we scaled the cells. Such steps turned up with Be, Na, Mg, K, Ca, Cr, Mn, Fe, Co, Ni, Rb, Sr, Tc, Ru, Pd, In, Sn, Cs, Ba, Eu, Re, Os, Tl and Pb, though seldom with some of them. Smaller ones, of up to about 7 meV per atom, also turned up with some of the other elements, most often Mo and W."}, "notes": ["The dispersion term of r²SCAN+D4 can change abruptly with an atom's number of neighbours. As we scaled measured crystals' cells, this put steps of up to 23 meV per atom in the energies of some with Be. We didn't check this crystal or its elements' references for such a step. One could make its cell and energy wrong."], "structure": {"cell": {"a": 4.441, "c": 6.906}, "sites": [["Be", "2a", 0, 0, 0], ["S", "2c", 0, 0.5, 0.25], ["O", "8g", 0.1432, 0.2664, 0.1299]], "relaxed_in": "r²SCAN+D4", "starting_structure": "a measured one from the Crystallography Open Database", "before_relaxation": {"space_group": "I-4", "cell": {"a": 4.49, "c": 6.9}, "sites": [["Be", "2a", 0, 0, 0], ["S", "2c", 0, 0.5, 0.25], ["O", "8g", 0.128, 0.266, 0.12]]}}, "values": {"volume_Å3_per_atom": 11.35, "density_g_per_cm3": 2.56, "formation_energy_eV_per_atom": -2.017, "band_gap_eV": 7.96, "least_direct_gap_eV": 8.21, "magnetic_order": "none"}, "measured": ["Measured at an unlisted temperature: a = 4.490 Å and c = 6.900 Å (Tschermaks Mineralogische und Petrographische Mitteilungen 5, 227, 1955; COD 1528540). The relaxed volume is 2.1% smaller. In the measured cell, the relaxed fractional coordinates put every atom within 0.10 Å of its measured place. One Be atom's 4 nearest O in the measured crystal lie at a mean of 1.56 Å, and in the relaxed one the same atoms lie at a mean of 1.62 Å. Either the calculation or the measurement may be at fault, since published coordinates are often much less sure than the cell."], "notes_on_the_results": {"notes": ["Relaxed BeSO₄: space group I-4, 6 atoms in the primitive cell, 11.35 Å³ per atom, 2.56 g/cm³", "Neighbours: Be has 4 O at 1.62 Å [BeO₄ tetrahedron]. S has 4 O at 1.47 Å. O has 1 S at 1.47 Å and 1 Be at 1.62 Å.", "Formation energy: −2.017 eV per atom, from hcp Be (space group P6_3/mmc), orthorhombic S₈ (space group Fddd) and O₂ molecules.", "Magnetism: no moments survive from a start with parallel spins.", "Band gap (r²SCAN+D4): 7.96 eV, indirect, from the zone-boundary point k = (0.5, 0, 0.5) to Γ. The least direct gap is 8.21 eV, at Γ. Here k is in the reciprocal axes of the conventional cell."]}, "run_times": {"this_calculation": ["r²SCAN+D4 single point, 2 runs (6 atoms): 4 s (5×5×5 k-mesh, spin-polarised) and 5 s (576 k-points) on 4 vCPUs (AMD EPYC).", "r²SCAN+D4 relaxation (6 atoms, 5×5×5 k-mesh, 10 steps): 5 s on 4 vCPUs (AMD EPYC).", "r²SCAN+D4 single point with band energies, 3 runs (6 atoms, 5×5×5 k-mesh): from 3 s (bands at 15 k-points) to 5 s (bands at 126 k-points) on 4 vCPUs (AMD EPYC), summing to 12 s.", "Together these used 1.7 vCPU-minutes."]}}